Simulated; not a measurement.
{"formula": "GdRh2", "space_group": "Fd-3m", "property": "relaxed structure and ground state", "method": {"name": "vdW-DF2", "program": "VASP 6.6.1", "in_general": "The crystal is relaxed with density functional theory in VASP, a plane-wave PAW code, using vdW-DF2, a nonlocal van der Waals functional, with spin. DFT starts from a learned potential's guess (PET-MAD or PET-OMat) where that lies near the starting structure, and from the starting structure too where the guess goes far. A few collinear magnetic orders are tried wherever a moment survives, and the relaxation keeps the starting symmetry unless such an order lowers it. All this is at 0 K, for perfectly ordered crystals, without zero-point energy, spin–orbit coupling or a Hubbard U. VASP gives the energies, forces and stresses, and our own optimiser moves the atoms and the cell, with the stress corrected for the finite cutoff."}, "caution": "Some of these results are doubtful; see the notes after them.", "structure": {"origin_choice": 2, "cell": {"a": 7.784}, "sites": [["Gd", "8a", 0.125, 0.125, 0.125], ["Rh", "16d", 0.5, 0.5, 0.5]], "relaxed_in": "vdW-DF2", "starting_structure": "a calculated one from the Materials Project", "before_relaxation": {"space_group": "Fd-3m", "origin_choice": 2, "cell": {"a": 7.531}, "sites": [["Gd", "8a", 0.125, 0.125, 0.125], ["Rh", "16d", 0.5, 0.5, 0.5]]}}, "values": {"volume_Å3_per_atom": 19.65, "density_g_per_cm3": 10.23, "formation_energy_eV_per_atom": -0.773, "band_gap_eV": 0.0, "magnetic_order": "ferromagnetic", "net_spin_moment_μB_per_formula_unit": 6.96, "largest_atomic_spin_moment_μB": 6.97}, "notes_on_the_results": {"notes": ["Relaxed GdRh₂: space group Fd-3m, 6 atoms in the primitive cell, 19.65 Å³ per atom, 10.23 g/cm³", "Neighbours: Gd has 12 Rh at 3.23 Å and 4 Gd at 3.37 Å. Rh has 6 Rh at 2.75 Å and 6 Gd at 3.23 Å [icosahedron].", "Formation energy: −0.773 eV per atom, from hcp Gd (space group P6_3/mmc, antiferromagnetic in vdW-DF2, unlike the real metal) and fcc Rh (space group Fm-3m).", "Magnetism: undecided, since the lowest states are too close to rank with confidence. One has opposed spins and no net moment, and the results here are for another, which is ferromagnetic, with a net moment of 6.96 μB per formula unit (μ₀M = 1.376 T). The moments within atomic spheres, whose radii are about 0.4 of each atom's shortest bond and so grow with it, are Gd 6.97, Rh −0.06 μB.", "This is the lowest state found from five collinear starts. On the structure relaxed from parallel spins, rougher runs with fewer k-points give the states these energies in meV per Gd, by the share of Gd–Gd pairs that are opposed: parallel, 0; 3/4 at 3.37 Å, +2.9; half at 3.37 Å, +3.8; 1/4 at 3.37 Å, +4.0; all at 3.37 Å, +5.6. With the full k-points, and relaxed only where that promised a gain, the best other state lies 4.3 meV per Gd higher.", "Band gap (vdW-DF2): none, so it is a metal. The density of states at the Fermi level, averaged over about 0.1 eV, is 0.61 per eV per atom. Its spin polarisation is 4%, in favour of the minority spin."]}, "run_times": {"this_calculation": ["VASP, vdW-DF2 single point, 9 runs (spin-polarised): from 77 s (6 atoms, 6×6×6 k-mesh, light settings) to 15 min (12 atoms, 108 k-points, light settings) on 16 vCPUs (AMD EPYC), summing to 63 min.", "The learned potential PET-OMat, finite-difference Hessian to precondition DFT's relaxation (6 atoms): 12 s on 4 vCPUs (AMD EPYC).", "VASP, vdW-DF2 relaxation (6 atoms, 6×6×6 k-mesh, spin-polarised, 3 steps): 6.5 min on 16 vCPUs (AMD EPYC).", "VASP, vdW-DF2 single point with band energies (6 atoms, 8×8×8 k-mesh, bands at 45 k-points, spin-polarised): 4.6 min on 16 vCPUs (AMD EPYC).", "Together these used 20 vCPU-hours."]}}